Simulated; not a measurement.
{"formula": "CaLa4Ru", "space_group": "P2_1/m", "property": "electric field gradients and quadrupole couplings", "method": {"name": "r²SCAN", "program": "dft", "known_error": "In our tests on 74 crystals, none a known magnet or with a U, 83 quadrupole couplings lay typically 10% from the measured ones, but small ones can be far off, and in four salts with nearly degenerate d orbitals Fe's Mössbauer splittings were mostly 1.6 to 3 times too large."}, "notes": ["The gradients are for atoms at rest. Vzz is the tensor's principal value of largest size. A coupling is the size of eQVzz/h, for the isotope's tabulated quadrupole moment Q (Stone, IAEA, INDC(NDS)-0833, 2021). A site's number counts its element's sites in the structure's order.", "The gradients are those of the magnetic state, whose order, uneven filling of the orbitals or slight distortion can give a site a gradient or an asymmetry that the structure's symmetry forbids. Where it makes a site's atoms differ, the largest is given. An NQR line leaves out the hyperfine field of that order, which would split it."], "caution": "Some of these results are doubtful; see the notes after them.", "structure": {"cell": {"a": 6.311, "b": 7.347, "c": 9.479, "beta": 102.75}, "sites": [["Ca", "2e", 0.2014, 0.25, 0.4411], ["La", "2e", 0.1142, 0.25, 0.0522], ["La", "2e", 0.7795, 0.25, 0.684], ["La", "4f", 0.3596, 0.5123, 0.8015], ["Ru", "2e", 0.6753, 0.25, 0.9505]], "relaxed_in": "r²SCAN", "starting_structure": "a calculated one from the Alexandria database"}, "values": {"sites": {"Ca": {"Vzz_1e21_V_per_m2": null}, "La1": {"Vzz_1e21_V_per_m2": -8.88, "asymmetry": 0.65, "Vzz_axis": "along b", "isotope": "139La", "quadrupole_coupling_size_MHz": 44.2, "highest_NQR_line_MHz": 9.05}, "La2": {"Vzz_1e21_V_per_m2": 5.33, "asymmetry": 0.02, "Vzz_axis": "at 41° to its shortest bond (to Ru)", "isotope": "139La", "quadrupole_coupling_size_MHz": 26.6, "highest_NQR_line_MHz": 5.69}, "La3": {"Vzz_1e21_V_per_m2": -5.61, "asymmetry": 0.72, "Vzz_axis": "at 56° to its shortest bond (to Ru)", "isotope": "139La", "quadrupole_coupling_size_MHz": 28.0, "highest_NQR_line_MHz": 5.67}, "Ru": {"Vzz_1e21_V_per_m2": -6.19, "asymmetry": 0.88, "isotope": "101Ru", "quadrupole_coupling_size_MHz": 68.8, "highest_NQR_line_MHz": 18.6}}}, "ground_state": {"method": "r²SCAN", "program": "dft", "energy_above_hull_meV_per_atom": 103, "magnetic_order": "ferromagnetic"}, "notes_on_the_results": {"notes": ["In 10²¹ V/m², Vzz comes out as +0.53 (asymmetry 0.99) at Ca. That isn't given as a value, since it changes much with the k-points.", "At La2, a coarser mesh of k-points changes the gradient by 17%.", "At La3, a coarser mesh of k-points changes the gradient by 8%.", "At Ru, a coarser mesh of k-points may change the gradient by up to a quarter, or by 0.04 × 10²¹ V/m² where it is small.", "Where the asymmetry is near 1, Vzz's sign and axis say little.", "The remaining notes are on the crystal's structure and ground state.", "DFT often gives a metal weak moments that the real one lacks, so this one's may not be real."]}, "run_times": {"this_property": ["r²SCAN single point with electric field gradients, 2 runs (12 atoms, spin-polarised): 7.1 min (420 k-points) and 26 min (216 k-points) on 16 vCPUs."]}}